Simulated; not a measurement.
{"property": "capture of carriers at a defect's level", "host": "β-Si₃N₄", "formula": "Si3N4", "space_group": "P6_3/m", "defect": "Hf on a site of Si next to a vacancy of N", "symbol": "Hf_Si–v_N", "level": "(+1/0)", "lies_on": "site 1 of N's 2 kinds (3 Si at a mean 1.73 Å in the crystal)", "series": ["Capture at the levels of Hf_Si–v_N in β-Si₃N₄", "Capture at the (+1/0) level of Hf_Si in β-Si₃N₄, alone and with a neighbouring defect", "Capture at the (+1/0) level of v_N in β-Si₃N₄, alone and with a neighbouring defect"], "method": "Every value is calculated by DFT, and not measured, in our plane-wave PAW DFT code. Each is under its method's name: the screened hybrid HSE06; DD-r²SCAN, which is r²SCAN with a share of 1/ε∞ = 0.248 of unscreened exact exchange; the middle-range hybrid HISS; or plain r²SCAN, whose gap is too narrow. The cell has 168 sites, on r²SCAN's lattice, with one mean-value k-point and smooth cutoffs centred on 480 eV (HSE06 and HISS) and 510 eV (DD-r²SCAN and r²SCAN). Each charge's start came from a search of many sites, shapes and spins in r²SCAN and HSE06, on an earlier build. HSE06 relaxed those starts. To find two states that a downhill path joins, one charge's structure is then given the other charge and relaxed. Each method relaxed both states at those spins, and followed each along the line through the minima, with closed shells kept unpolarised. Lower electronic states were searched for at both minima's structures, and not at the other points. The points take a looser SCF tolerance than the default, which moved a test's energy by under 0.2 meV. Where the carrier leaves its orbital on the defect, the difference of the two curves is extended as a straight line. Levels have Kumagai and Oba's correction (Phys. Rev. B 89, 195205), and count from that method's own band edges. The ions beyond the cell are added, as a second vibration that a point charge displaces, to the relaxation energies, Huang–Rhys factors, light, barriers and cross-sections. Cross-sections follow Alkauskas, Yan and Van de Walle (Phys. Rev. B 90, 075202), on each method's anharmonic curves. All take HSE06's electron–phonon coupling with the bands within 26 meV of the edge, uncorrected for the cell's charge, and a point charge's Sommerfeld factor at HSE06's harmonic mean mass. That analysis is by our own code. There is no spin–orbit coupling, dispersion term, vibrational entropy or narrowing of the gap by vibrations.", "lab_check": {"result": "This kind missed most of the marks that were set before it was compared with measurements. Only its levels passed. The figures are HSE06's, mostly for Si, Ge and GaN, and no gate oxide or silicon nitride was checked.", "levels": "Passed in HSE06 and DD-r²SCAN, and missed in the other two. 55 of 57 were found, and missed by 0.13 eV on average (10% of the gap), and by up to 0.67. DD-r²SCAN's missed by 0.13, HISS's by 0.18 and r²SCAN's by 0.28. Differences within a host missed by 0.14 eV, which is 90% of their mean size, though those over 0.2 eV had the right sign in 93% of pairs. The only three in oxides (Ga₂O₃ and ZnO) were all about 0.4 eV too shallow (34 to 71% of their depth). HSE06's gaps of GaN and AlN are 8% too narrow, and the other hybrids' 5 to 16% too wide. Oxides' gaps may be further off.", "relaxation_energies": "Missed. 20 were too large by 0.17 eV on average (53% of the measured mean), as an offset and not a factor, and the other hybrids' were larger still. In GaN about 0.07 eV of that comes from how the measured ones are defined. Changes within a host were good to 28%, and those over 0.1 eV had the right sign in 96% of pairs. Ten phonon energies were 37% too low, largely as they leave out the ions beyond the cell.", "light": "Missed. All 16 energies were too low, by 0.45 eV on average (17%; DD-r²SCAN's missed by 12% and HISS's by 11%) and by up to 1.3 in ZnO, though changes over 0.2 eV within a host all had the right sign. Ten widths in GaN were within 11% on average, but their order was unreliable.", "cross_sections": "Missed badly. 30 of 44 got a value. The 16 that release under three times their relaxation energy were off by a median factor of 10, and by up to 10⁵. The other 14 were off by a median factor of about 6,000, and by up to 10¹⁰ or more, nearly all too low, as were all 7 at attractive centres.", "barriers": "Missed. The cross-sections' own had a value for only 11, which missed by 0.02 eV on average, or as much as their size. Of the 16 classical barriers on the curves, 8 were under 0.1 eV, and the rest were 0.12 to 2.3 eV. So a high barrier or a small cross-section here doesn't show that the real capture is slow."}, "known_error": "A random sample, of 69 levels of 25 defects, was repeated in HSE06 in a cell about twice as large, at one k-point. In gaps over 2 eV the levels moved by 0.3% of the gap on average, the relaxation energies by 1.5% of their mean and the barriers by 5% of theirs. In narrower gaps those were 1.3%, 7% and 27%, the last mostly in a few cases. Cross-sections typically moved under twofold, but at worst by over 10⁵ (in Ge). By the later, fuller set of those repeats, about one in nine distances between the minima, and one in seven Huang–Rhys factors, moved by 10% or more. Searching 26 crossings in all coordinates changed their barriers by about 20% of their mean, and lowered 5 by over 0.1 eV. In a small cell, VASP's HSE06 repeated 172 sums of the two relaxation energies to 0.3% of their mean in the wider gaps, and to 0.5% in the narrower. In one more it ended in another electronic state, and was 55% higher. A barrier that rests on an extended curve is rough. Searching 61 defects again, with three times the random moves, found a lower state at 7 of their 183 stable charges (4%).", "definitions": "Q is the mass-weighted distance along the straight line from the higher charge's minimum (x = 0) to the lower's (x = 1). A charge's relaxation energy is its energy at the other's structure above its own minimum. Its phonon energy is from the cell's curvature along Q about that minimum, and its Huang–Rhys factor counts the phonons in its relaxation. A barrier on the curves is the least classical energy at which the two states meet, with the carrier at its band's edge. Tunnelling or a crossing off the line can make a real activation energy far lower, and a repulsive centre's field adds to it. Marcus's is (released − λ)²/4λ, for the mean relaxation energy λ, where the two are within twofold. A capture is inverted if it releases more than the final charge's relaxation energy. Light's energies are vertical ones, between the level and that band's edge. They're given where they lie in the gap and both charges keep the carrier on the defect, and don't show that it glows. A width is at half height, for a Gaussian. It takes one vibration along the line for all those in the cell, and so is narrower than they would give wherever soft and stiff ones both take part. A cross-section is for direct capture by many phonons alone, into one final structure, and is the coefficient over √(3kT/m), with the density-of-states mass. It leaves out capture through excited or hydrogen-like states, other vibrations, Auger capture and light, so a real one can be far larger. The carrier is taken to be in its band, though many oxides trap holes by themselves. A host's atom between the sites, with an empty site beside it, has sometimes just swung aside by about 1 Å, with its bonds whole. A small v is a vacancy.", "band_gap_eV": {"HSE06": 5.77, "DD-r²SCAN": 6.95, "HISS": 6.62, "r²SCAN": 4.99}, "level_above_valence_band_eV": {"HSE06": 2.15, "DD-r²SCAN": 2.62, "HISS": 2.6, "r²SCAN": 1.53}, "distance_between_the_minima_u½Å": {"HSE06": 2.18, "DD-r²SCAN": 2.19, "HISS": 2.26, "r²SCAN": 2.05}, "longest_move_of_an_atom_Å": {"HSE06": 0.14, "DD-r²SCAN": 0.15, "HISS": 0.15, "r²SCAN": 0.14}, "part_of_each_relaxation_energy_from_ions_beyond_the_cell_eV": 0.21, "states": [{"charge": 1, "net_spin_μB": 0, "structure_in_HSE06": "One Hf lies 0.30 Å from a 4-fold site of Si, with 4 N at 1.98 to 2.67 Å. A 3-fold site of N is empty, 1.47 Å from the Hf.", "relaxation_energy_eV": {"HSE06": 0.83, "DD-r²SCAN": 0.88, "HISS": 0.92, "r²SCAN": 0.77}, "phonon_energy_meV": {"HSE06": 33, "DD-r²SCAN": 34, "HISS": 34, "r²SCAN": 33}, "Huang_Rhys_factor": {"HSE06": 21.0, "DD-r²SCAN": 21.0, "HISS": 23.0, "r²SCAN": 18.0}}, {"charge": 0, "net_spin_μB": 1, "structure_in_HSE06": "One Hf lies 0.43 Å from a 4-fold site of Si, with 4 N at 2.02 to 2.74 Å. A 3-fold site of N is empty, 1.34 Å from the Hf.", "relaxation_energy_eV": {"HSE06": 0.88, "DD-r²SCAN": 0.93, "HISS": 0.97, "r²SCAN": 0.82}, "phonon_energy_meV": {"HSE06": 35, "DD-r²SCAN": 36, "HISS": 36, "r²SCAN": 36}, "Huang_Rhys_factor": {"HSE06": 21.0, "DD-r²SCAN": 21.0, "HISS": 23.0, "r²SCAN": 19.0}}], "electron_capture": {"reaction": "Hf_Si–v_N(+1) + e⁻ → Hf_Si–v_N(0)", "centre": "attractive", "energy_released_eV": {"HSE06": 3.62, "DD-r²SCAN": 4.33, "HISS": 4.03, "r²SCAN": 3.45}, "barrier_rests_on_an_extended_curve_in": "HSE06, DD-r²SCAN, HISS and r²SCAN", "barrier_on_the_curves_eV": {"HSE06": "over 2.5", "DD-r²SCAN": "over 2.5", "HISS": "over 2.5"}, "Marcus's_barrier_eV": {"HSE06": 2.24, "DD-r²SCAN": "over 2.5", "HISS": "over 2.5", "r²SCAN": 2.22}, "emitted_light_eV": {"HSE06": 2.74, "DD-r²SCAN": 3.4, "HISS": 3.06, "r²SCAN": 2.63}, "its_width_at_0_K_eV": {"HSE06": 0.52, "DD-r²SCAN": 0.54, "HISS": 0.54, "r²SCAN": 0.52}, "absorbed_light_that_frees_the_carrier_eV": {"HSE06": 4.45, "DD-r²SCAN": 5.21, "HISS": 4.95, "r²SCAN": 4.22}, "doubts_on_the_cross_section": "In HSE06 the capture releases over three times its relaxation energy, where one vibration gives far too little, and other routes usually take over. An attractive centre often captures much faster through its hydrogen-like states.", "direct_multiphonon_cross_section_at_300_K_cm²": {"HSE06": "under 1e-24", "DD-r²SCAN": "under 1e-24", "HISS": "under 1e-24", "r²SCAN": "under 1e-24"}, "in_HSE06": {"coupling_eV_per_u½Å": 0.021, "coupling_taken_at": "Hf_Si–v_N(0)", "Sommerfeld_factor_at_300_K": 14.0}}, "hole_capture": {"reaction": "Hf_Si–v_N(0) + h⁺ → Hf_Si–v_N(+1)", "centre": "neutral", "energy_released_eV": {"HSE06": 2.15, "DD-r²SCAN": 2.62, "HISS": 2.6, "r²SCAN": 1.53}, "Marcus's_barrier_eV": {"HSE06": 0.49, "DD-r²SCAN": 0.82, "HISS": 0.72, "r²SCAN": 0.17}, "emitted_light_eV": {"HSE06": 1.31, "DD-r²SCAN": 1.74, "HISS": 1.68, "r²SCAN": 0.77}, "its_width_at_0_K_eV": {"HSE06": 0.51, "DD-r²SCAN": 0.52, "HISS": 0.53, "r²SCAN": 0.5}, "absorbed_light_that_frees_the_carrier_eV": {"HSE06": 3.02, "DD-r²SCAN": 3.55, "HISS": 3.56, "r²SCAN": 2.36}, "doubts_on_the_cross_section": "The coupling along the line is very weak, as it is where symmetry forbids it, so other vibrations, or a band just past the edge, may carry the capture.", "direct_multiphonon_cross_section_at_300_K_cm²": {"HSE06": 3e-21, "DD-r²SCAN": 1.2e-23, "HISS": 4.5e-23, "r²SCAN": 8.4e-19}, "its_range_among_the_hybrids_in_decades": 2.4, "in_HSE06": {"coupling_eV_per_u½Å": 0.0021, "coupling_taken_at": "Hf_Si–v_N(+1)", "Sommerfeld_factor_at_300_K": 1.0, "coefficient_at_300_K_cm³_per_s": 3.4e-14, "cross_section_cm²": {"150 K": 1.6e-21, "450 K": 7.3e-21}, "its_activation_energy_near_300_K_eV": 0.04}}, "agreement_between_methods": {"the_level_lies": {"in the gap's lower half": "HSE06, DD-r²SCAN, HISS and r²SCAN"}, "the_lower_barrier_on_the_curves_is": {"the hole's": "HSE06, DD-r²SCAN, HISS and r²SCAN"}, "the_electron's_capture_is": {"inverted": "HSE06, DD-r²SCAN, HISS and r²SCAN"}, "the_hole's_capture_is": {"inverted": "HSE06, DD-r²SCAN, HISS and r²SCAN"}, "range_of_λ_among_the_hybrids_as_percent_of_its_mean": 10}, "atoms_in_HSE06": {"orbital_that_takes_the_carrier": "By Löwdin's projections at x = 0.5 and one k-point, which can make like atoms differ, it has 32% on Hf1 (mostly d), 17% on Si1 (mostly p), 16% on Si2 (mostly p), 6% on N4 (mostly p) and 6% on N3 (mostly p), and 1% on the half of the atoms that is furthest from the defect.", "bonds_and_near_distances_that_change_most_Å_from_+1_to_0": ["Si2–Hf1 2.939 → 2.756", "Hf1–Si1 2.795 → 2.659", "N4–Hf1 2.667 → 2.744", "N3–Hf1 2.013 → 2.079", "N5–Si2 1.701 → 1.749", "Si3–N4 1.801 → 1.755", "Si4–N4 1.800 → 1.755", "Si2–Si1 2.962 → 3.008", "N1–Hf1 1.980 → 2.018"], "shortest_distances_between_a_vacancy's_neighbours_Å": ["Hf–Si 2.80 → 2.66 (3.00 in the perfect crystal)", "Si–Hf 2.94 → 2.76 (3.00 in the perfect crystal)", "Si–Si 2.96 → 3.01 (3.00 in the perfect crystal)"], "columns": "atom | place at x = 0, in Å from the defect's middle | move to x = 1, in Å | moments at x = 0 and 1, in μB | Bader charges likewise", "nearest_atoms": ["Hf1 | -0.16 -0.72 0.00 | 0.00 0.13 0.00 | 0.00 0.30 | 2.32 2.22", "Si1 | -1.16 1.89 0.00 | -0.06 -0.04 0.00 | 0.00 0.17 | 2.39 2.20", "Si2 | 1.77 1.50 0.00 | -0.02 -0.10 0.00 | 0.00 0.18 | 2.46 2.18", "N1 | -0.96 -1.54 -1.61 | 0.00 0.04 0.00 | 0.00 0.01 | -2.17 -2.21", "N2 | -0.96 -1.54 1.61 | 0.00 0.04 0.00 | 0.00 0.01 | -2.17 -2.21", "N3 | 1.60 -1.69 0.00 | 0.00 -0.01 0.00 | 0.00 0.04 | -2.18 -2.22", "N4 | -2.44 0.66 0.00 | -0.14 0.03 0.00 | 0.00 0.07 | -2.35 -2.37", "N5 | 1.56 3.18 0.01 | 0.00 -0.05 0.00 | 0.00 0.00 | -2.39 -2.39", "Si3 | -3.40 0.22 1.46 | -0.04 -0.01 0.00 | 0.00 0.01 | 3.18 3.18", "Si4 | -3.40 0.22 -1.47 | -0.04 0.00 0.00 | 0.00 0.01 | 3.18 3.18"]}, "curves_in_HSE06": {"columns": "x | Q in u½Å | the cell's energy in eV above its own minimum, of Hf_Si–v_N(+1) | of Hf_Si–v_N(0). Brackets mark a point that the curve leaves out, as one charge's electrons are changing their state there or before it, and a dash one that wasn't obtained.", "points": ["-2.12 | -4.61 | 2.589 | (5.408)", "-1.54 | -3.34 | 1.392 | 3.802", "-1.00 | -2.17 | 0.594 | 2.475", "-0.48 | -1.03 | 0.137 | 1.411", "0.00 | 0.00 | 0.000 | 0.669", "0.25 | 0.54 | 0.039 | 0.382", "0.50 | 1.09 | 0.156 | 0.172", "0.75 | 1.63 | 0.352 | 0.043", "1.00 | 2.18 | 0.627 | 0.000", "1.45 | 3.15 | 1.321 | 0.145", "1.91 | 4.15 | 2.297 | 0.606", "2.37 | 5.16 | 3.548 | 1.404", "2.86 | 6.22 | (5.095) | 2.601"]}, "host_crystal": {"primitive_cell_Å": ["0.0000 0.0000 -2.9061", "3.8027 -6.5865 0.0000", "-7.6055 0.0000 0.0000"], "supercell_matrix": [[0, 2, 1], [0, 1, -1], [-4, -1, 0]], "nearest_image_Å": 13.2, "means_over_directions_in_r²SCAN": {"optical_permittivity": 4.02, "static_permittivity": 7.75, "mean_longitudinal_optical_phonon_meV": 130}, "masses_of_one_band_and_valley_in_HSE06": {"electron": {"density_of_states": 0.71, "harmonic_mean": 0.47}, "hole": {"density_of_states": 1.0, "harmonic_mean": 0.96}}}, "run_times": ["HSE06 relaxation and search for lower electronic states in our DFT code, 3 runs (167 atoms): 18 to 20 s each on one H100.", "HSE06 in our DFT code: both charges' relaxations, the points of both curves, and the searches for lower electronic states (167 atoms): 125 s on one H100.", "HSE06 relaxation of the perfect supercell, and band edges in the primitive cell, in our DFT code (168 atoms): 27 s on one H200.", "HSE06 electron–phonon couplings with the band edges in our DFT code (167 atoms): 98 s on one H100.", "DD-r²SCAN in our DFT code: both charges' relaxations, the points of both curves, and the searches for lower electronic states (167 atoms): 168 s on one H100.", "DD-r²SCAN relaxation of the perfect supercell, and band edges in the primitive cell, in our DFT code (168 atoms): 17 s on one H200.", "HISS in our DFT code: both charges' relaxations, the points of both curves, and the searches for lower electronic states (167 atoms): 192 s on one H100.", "HISS relaxation of the perfect supercell, and band edges in the primitive cell, in our DFT code (168 atoms): 37 s on one H200.", "r²SCAN in our DFT code: both charges' relaxations, the points of both curves, and the searches for lower electronic states (167 atoms): 589 s on 32 vCPUs (AMD EPYC 9755).", "r²SCAN relaxation of the perfect supercell, and band edges in the primitive cell, in our DFT code (168 atoms): 12 s on 32 vCPUs (AMD EPYC)."]}